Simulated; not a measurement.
{"formula": "Mg5IrPt4", "space_group": "P4/mmm", "property": "plasma frequency and Fermi velocity", "method": {"name": "r²SCAN", "program": "The DFT code and BoltzTraP2 26.3.1", "known_error": "In our tests on 28 metals, its plasma frequencies missed the measured ones by 13% in the median and were mostly too high, most of all in the magnets Fe and FeSn, at 1.7 and 2.6 times the measured."}, "notes": ["BoltzTraP2 interpolated the bands from 840 irreducible k-points. The sums over the Fermi surface are at 300 K, without spin–orbit coupling. The plasma frequency is Drude's, unscreened. All electrons are taken to have one mean free path λ, which isn't calculated. Correlations that make electrons heavier are left out."], "values": {"plasma_frequency_eV": 5.09, "rms_fermi_velocity_1e5_m_per_s": 7.0, "resistivity_times_mean_free_path_1e-16_ohm_m2": 15.2, "lowest_plasma_frequency_eV": 5.03, "highest_plasma_frequency_eV": 5.19, "resistivity_times_mean_free_path_along_best_axis_1e-16_ohm_m2": 13.5, "resistivity_times_mean_free_path_along_worst_axis_1e-16_ohm_m2": 20.3}, "structure": {"cell": {"a": 3.162, "c": 15.259}, "sites": [["Mg", "1a", 0, 0, 0], ["Mg", "2g", 0, 0, 0.2015], ["Mg", "2g", 0, 0, 0.4038], ["Ir", "1d", 0.5, 0.5, 0.5], ["Pt", "2h", 0.5, 0.5, 0.1004], ["Pt", "2h", 0.5, 0.5, 0.3012]], "relaxed_in": "r²SCAN", "starting_structure": "a calculated one from the Alexandria database"}, "ground_state": {"method": "r²SCAN", "program": "dft", "energy_above_hull_meV_per_atom": 26, "magnetic_order": "none"}, "notes_on_the_results": {"notes": ["The plasma frequency is 5.03 eV in the ab plane and 5.19 along c, with a root mean square of 5.09. On their own k-mesh, these sums have 0.31 states per eV and atom at the Fermi level.", "The resistivity times λ is 13.5 × 10⁻¹⁶ Ω m² in the ab plane and 20.3 along c, with a harmonic mean of 15.2."]}, "run_times": {"this_property": ["r²SCAN single point with band energies (10 atoms, 324 k-points, bands at 63 k-points): 19 s on 4 vCPUs (AMD EPYC).", "r²SCAN single point with band energies, 6 runs (10 atoms, 324 k-points): from 9 s (bands at 330 k-points) to 16 s (bands at 840 k-points) on 16 vCPUs (AMD EPYC), summing to 72 s.", "BoltzTraP2, band interpolation and Boltzmann transport, 4 runs (10 atoms, 11 bands): from 12 s (144 irreducible k-points) to 15 s (840 irreducible k-points) on 4 vCPUs (AMD EPYC), summing to 54 s.", "Together these used 24 vCPU-minutes."]}}